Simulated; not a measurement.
{"formula": "La5Sc4Ag4", "space_group": "I4/m", "property": "relaxed structure and formation energy", "method": {"name": "r²SCAN", "program": "dft", "known_error": "On alloys and other crystals with few anions or none in our tests, it missed measured formation enthalpies by 0.05 eV per atom and volumes by 1.5% on average. Its competing phases and elements may have used any of our builds. Put on one zero, their energies agreed within 0.13 meV per atom in nine of ten, but about one magnetic run in fifty ended in another state."}, "notes": ["A learned potential took the relaxation's first steps, and DFT finished it. No distortion of lower symmetry was looked for, except any that an order of spins or orbitals brings, so the crystal may be unstable against one.", "The hull is built from a list of measured and predicted phases of these elements, in the same method. Most of those were relaxed by a learned potential and then loosely by DFT, which in a few left the potential's cell as it was.", "In our tests the cohesive energies of 22 transition metals missed by 0.4 eV per atom on average, and a compound carries its elements' errors in proportion.", "The states at the Fermi level are averaged over about 0.1 eV.", "A label such as La1 counts that element's sites, in the structure's order.", "The formation energy is relative to double hcp La, hcp Sc (ferromagnetic in r²SCAN, unlike the real metal; the moments lower that metal by about 40 meV per Sc atom) and fcc Ag.", "Our list of phases has no other structure of this formula, so none was compared."], "caution": "Some of these results are doubtful; see the notes after them.", "values": {"formation_energy_eV_per_atom": -0.125, "energy_above_hull_meV_per_atom": 48, "cohesive_energy_eV_per_atom": 3.76, "band_gap_eV": 0.0, "states_at_fermi_level_per_eV_per_atom": 0.81, "unenhanced_sommerfeld_coefficient_mJ_per_K2_per_mol_of_atoms": 1.9, "density_g_per_cm3": 5.94, "volume_Å3_per_atom": 28.08, "magnetic_order": "ferromagnetic", "kind_of_order_is_decided_in_this_method": true, "net_moment_μB_per_formula_unit": 3.01, "dimensions_of_bonding": 3, "is_polar": false, "nearest_neighbours_Å": {"Sc–Ag": 2.76, "La–Ag": 3.12}, "neighbours": {"La1": "4 Ag at 3.23 Å and 8 La at 3.78 Å [cuboctahedron]", "La2": "5 Ag (1 at 3.12, 2 at 3.32 and 2 at 3.54 Å), 4 Sc (1 at 3.59, 1 at 3.61 and 2 at 3.63 Å) and 6 La (2 at 3.78, 2 at 4.02 and 2 at 4.08 Å)", "Sc": "3 Ag (1 at 2.76 and 2 at 3.07 Å), 5 Sc (1 at 3.11 and 4 at 3.33 Å) and 4 La (1 at 3.59, 1 at 3.61 and 2 at 3.63 Å)", "Ag": "3 Sc (1 at 2.76 and 2 at 3.07 Å) and 6 La at 3.12 to 3.54 Å"}, "lowest_mixture_of_other_formulas": [{"formula": "La2Ag", "space_group": "Pnma", "share_of_atoms": 0.462, "formation_energy_eV_per_atom": -0.181, "structure_is_by_analogy": true}, {"formula": "Sc2Ag", "space_group": "Fd-3m", "share_of_atoms": 0.462, "formation_energy_eV_per_atom": -0.195, "structure_is_from": "Alexandria"}, {"formula": "La", "share_of_atoms": 0.077}], "energy_above_that_mixture_meV_per_atom": 48}, "structure": {"cell": {"a": 12.087, "c": 4.997}, "sites": [["La", "2a", 0, 0, 0], ["La", "8h", 0.3023, 0.3728, 0], ["Sc", "8h", 0.0954, 0.5864, 0], ["Ag", "8h", 0.0717, 0.2576, 0]], "relaxed_in": "r²SCAN", "before_relaxation": {"source": "a calculated one from the Alexandria database", "space_group": "I4/m", "cell": {"a": 12.044, "c": 5.011}, "sites": [["La", "2a", 0, 0, 0], ["La", "8h", 0.3035, 0.3718, 0], ["Sc", "8h", 0.0988, 0.5809, 0], ["Ag", "8h", 0.069, 0.2569, 0]]}}, "notes_on_the_results": {"notes": ["DFT often gives a metal weak moments that the real one lacks, so this one's may not be real."]}, "run_times": {"relaxation_and_ground_state": ["The learned potential PET-MAD, first guess at the structure, which DFT may not use (13 atoms): 13 s on 4 vCPUs (AMD EPYC).", "r²SCAN single point, 5 runs (13 atoms): from 12 s (81 k-points, light settings) to 57 s (80 k-points, spin-polarised, light settings) on 4 vCPUs (AMD EPYC), summing to 3.4 min.", "r²SCAN single point, 10 runs: from 10 s (13 atoms, 81 k-points, spin-polarised, light settings) to 5.9 min (26 atoms, 48 k-points, spin-polarised, light settings) on 16 vCPUs, summing to 16 min.", "r²SCAN relaxation, 2 runs (13 atoms, 6 steps): 18 s (160 k-points) and 49 s (135 k-points, spin-polarised) on 16 vCPUs.", "r²SCAN single point with band energies (13 atoms, 320 k-points, bands at 101 k-points, spin-polarised): 69 s on 16 vCPUs (AMD EPYC).", "Together these used 5.0 vCPU-hours."]}}